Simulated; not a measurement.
{"material": "amorphous Sm₀.₉Al₀.₁O₁.₀₉N₀.₂₇ on GaAs", "family": "amorphous insulators on silicon, germanium and other cubic channels", "design": {"channel": "GaAs", "host": "Sm", "guest": "Al", "share": 0.1, "nitrogen": 0.2}, "what": "one periodic stack of amorphous Sm₀.₉Al₀.₁O₁.₀₉N₀.₂₇ and GaAs(001), with two interfaces", "formula": "Al5Ga48Sm48As40N17O66", "method": "A stack is periodic, with two abrupt interfaces on GaAs(001), and has no native oxide, interlayer, hydrogen or fixed charge. Both of the channel's faces end in Ga. The insulator has just enough extra anions to take the electrons of the faces' cut bonds. The insulator was melted and quenched between the faces by the learned potential PET-MAD, with every mass set to 25 u, under restraints that keep the channel whole, its back bonds free of anions, the anions apart and the film unpolarised. Then r²SCAN relaxed it for up to about eight steps at one k-point, with the channel's inner planes held, and lined up the two sides by the potentials at their atoms. The insulator's edges are medians over 6 cells of the glass alone, which PET-MAD quenched and r²SCAN relaxed. They are from PBE0 with 1/ε∞ of exact exchange, in one snapshot of PET-MAD's zero-point and 300 K vibrations. The channel's edges are HSE06's at r²SCAN's lattice, with the valence edge raised as spin–orbit coupling raises r²SCAN's. The code is our DFT code, but for the channel's lattice and spin–orbit shift and the glass's ε∞, which are VASP's.", "check_against_measurements": {"summary": "This method failed its check, against internal photoemission from one group on 12 channels and photoemission from seven groups on silicon. Between channels, a change in the insulator's conduction edge over the channel's valence edge was 0.68 eV off (root mean square), where 0.5 was allowed and predicting no change gives 0.70. A change of insulator was 0.69 eV off for electrons, against 0.64, and 0.87 for holes, against 0.92. Without silica, both were about twice as far off as predicting no change. Against internal photoemission, the conduction edges of insulators other than silica lay 0.5 eV too low on silicon, on average, and 0.5 eV too high on germanium. Barriers for holes were 0.7 eV too high on average, and Al₂O₃'s and HfO₂'s on silicon 0.9 to 2.3 eV too high. Nine of the alloy channels weren't compared, SiGe among them. The channel's gap, which the barrier for electrons subtracts, is unchecked, as are the density, the permittivity and the bonds.", "properties": {}}, "known_limit": "Where our DFT code holds a lanthanide's 4f shell in the core, it uses pslibrary's PAW files with an added f projector. That projector was set by agreement with VASP, so a repeat in VASP isn't wholly independent.", "caveats": ["The potential feels no long-range field, and it sets where the ions near the interface end up, and so the interface's dipole. Melting eight pairs again in r²SCAN moved their mean barriers by up to 0.7 eV, and the standard errors leave that out.", "A stack has a gap if r²SCAN gives it over 0.3 eV at its one k-point. The others are averaged in, and the mean is unsound if they are the majority.", "The learned potential treated Sm as Y. DFT has Sm with its 4f shell in the core, so the edges leave out any 4f levels.", "By our own rule, a cell is partly crystallised if its cations' strongest Bragg peak is over half a perfect crystal's. Glassy ones have 0.15 to 0.4 of it, and some lie between.", "The hybrid's gaps of these glasses can miss those of real films by about 2 eV either way. Silica's is 9.9 eV against a measured 8.9 (Afanas'ev and Stesmans, 2000)."], "this_stack": {"electron_barrier_ev": 1.81, "hole_barrier_ev": 0.703, "r2scan_gap_at_one_k_point_ev": 1.419}, "mean_of_all_stacks": {"electron_barrier_ev": 1.511, "hole_barrier_ev": 1.001, "percent_with_a_gap": 90.0}, "partly_crystallised": false, "strongest_bragg_peak_of_the_cations": 0.301, "mean_atom_of_the_channel_faces": {"bonds_to_insulator_anions": 2.0, "bonds_to_insulator_cations": 0.062, "bonds_along_the_face": 0.0, "share_with_under_four_bonds": 0.0}, "largest_force_left_ev_angstrom": 0.834, "quench_ps": 14.1, "structure_from_learned_potential": {"lattice_angstrom": [[11.336, 0.0, 0.0], [0.0, 11.336, 0.0], [0.0, 0.0, 32.167]], "sites_fractional": [["Ga", 0.9865, 0.9771, 0.4357], ["Ga", 0.2649, 0.2815, 0.4396], ["Ga", 0.0059, 0.566, 0.4498], ["Ga", 0.2241, 0.7284, 0.4398], ["Ga", 0.5303, 0.021, 0.4405], ["Ga", 0.754, 0.2511, 0.4461], ["Ga", 0.486, 0.4635, 0.4475], ["Ga", 0.7778, 0.7806, 0.4393], ["As", 0.1155, 0.393, 0.4023], ["As", 0.3743, 0.1266, 0.4004], ["As", 0.1266, 0.8701, 0.3936], ["As", 0.3786, 0.6157, 0.4011], ["As", 0.6314, 0.3758, 0.4003], ["As", 0.881, 0.131, 0.3973], ["As", 0.6262, 0.8763, 0.3954], ["As", 0.8787, 0.6389, 0.3951], ["Ga", 0.0073, 0.2563, 0.3541], ["Ga", 0.2525, 0.0026, 0.3525], ["Ga", 0.0019, 0.7525, 0.3493], ["Ga", 0.2479, 0.4985, 0.3542], ["Ga", 0.5045, 0.2509, 0.3541], ["Ga", 0.7551, 0.0054, 0.3522], ["Ga", 0.4973, 0.7449, 0.3533], ["Ga", 0.7504, 0.503, 0.3536], ["As", 0.125, 0.125, 0.3084], ["As", 0.375, 0.375, 0.3084], ["As", 0.125, 0.625, 0.3084], ["As", 0.375, 0.875, 0.3084], ["As", 0.625, 0.125, 0.3084], ["As", 0.875, 0.375, 0.3084], ["As", 0.625, 0.625, 0.3084], ["As", 0.875, 0.875, 0.3084], ["Ga", 0.0, 0.0, 0.2643], ["Ga", 0.25, 0.25, 0.2643], ["Ga", 0.0, 0.5, 0.2643], ["Ga", 0.25, 0.75, 0.2643], ["Ga", 0.5, 0.0, 0.2643], ["Ga", 0.75, 0.25, 0.2643], ["Ga", 0.5, 0.5, 0.2643], ["Ga", 0.75, 0.75, 0.2643], ["As", 0.125, 0.375, 0.2203], ["As", 0.375, 0.125, 0.2203], ["As", 0.125, 0.875, 0.2203], ["As", 0.375, 0.625, 0.2203], ["As", 0.625, 0.375, 0.2203], ["As", 0.875, 0.125, 0.2203], ["As", 0.625, 0.875, 0.2203], ["As", 0.875, 0.625, 0.2203], ["Ga", 0.0, 0.25, 0.1762], ["Ga", 0.25, 0.0, 0.1762], ["Ga", 0.0, 0.75, 0.1762], ["Ga", 0.25, 0.5, 0.1762], ["Ga", 0.5, 0.25, 0.1762], ["Ga", 0.75, 0.0, 0.1762], ["Ga", 0.5, 0.75, 0.1762], ["Ga", 0.75, 0.5, 0.1762], ["As", 0.125, 0.125, 0.1322], ["As", 0.375, 0.375, 0.1322], ["As", 0.125, 0.625, 0.1322], ["As", 0.375, 0.875, 0.1322], ["As", 0.625, 0.125, 0.1322], ["As", 0.875, 0.375, 0.1322], ["As", 0.625, 0.625, 0.1322], ["As", 0.875, 0.875, 0.1322], ["Ga", 0.0014, 0.999, 0.089], ["Ga", 0.2477, 0.2537, 0.0872], ["Ga", 0.005, 0.4944, 0.0882], ["Ga", 0.2528, 0.7473, 0.0887], ["Ga", 0.5005, 0.9978, 0.0884], ["Ga", 0.7409, 0.2582, 0.0864], ["Ga", 0.5005, 0.501, 0.0852], ["Ga", 0.7505, 0.7502, 0.0883], ["As", 0.1283, 0.3787, 0.0381], ["As", 0.3773, 0.1272, 0.046], ["As", 0.1173, 0.8622, 0.045], ["As", 0.3767, 0.6384, 0.0396], ["As", 0.6071, 0.3692, 0.0378], ["As", 0.8807, 0.128, 0.044], ["As", 0.6218, 0.8653, 0.0412], ["As", 0.878, 0.6203, 0.047], ["Ga", 0.9689, 0.2759, 0.9966], ["Ga", 0.2619, 0.9792, 0.0104], ["Ga", 0.0126, 0.716, 0.9991], ["Ga", 0.2436, 0.534, 0.9927], ["Ga", 0.5019, 0.1991, 0.9861], ["Ga", 0.7121, 0.0367, 0.012], ["Ga", 0.4746, 0.7763, 0.9878], ["Ga", 0.7574, 0.4909, 0.0052], ["N", 0.5317, 0.7234, 0.9371], ["O", 0.3211, 0.8165, 0.4753], ["O", 0.2051, 0.2783, 0.8812], ["O", 0.3876, 0.9173, 0.9757], ["Sm", 0.7417, 0.0443, 0.5047], ["Sm", 0.2232, 0.2783, 0.9468], ["Sm", 0.4792, 0.7958, 0.7565], ["Sm", 0.5147, 0.5481, 0.5659], ["O", 0.9265, 0.8072, 0.9635], ["O", 0.3179, 0.5077, 0.5621], ["N", 0.829, 0.6531, 0.6636], ["Sm", 0.8692, 0.9197, 0.8558], ["Sm", 0.5066, 0.9501, 0.5679], ["O", 0.7108, 0.7189, 0.4868], ["O", 0.0361, 0.9788, 0.8893], ["Sm", 0.7994, 0.5624, 0.7243], ["Sm", 0.3099, 0.8063, 0.6719], ["Sm", 0.348, 0.5981, 0.8192], ["O", 0.5435, 0.9431, 0.4939], ["N", 0.2737, 0.7287, 0.8707], ["O", 0.7379, 0.9084, 0.7994], ["O", 0.6495, 0.8613, 0.5998], ["O", 0.989, 0.8386, 0.7111], ["N", 0.0695, 0.6145, 0.5816], ["O", 0.7528, 0.7666, 0.876], ["Sm", 0.9867, 0.8707, 0.5335], ["O", 0.122, 0.6315, 0.9693], ["O", 0.5146, 0.7304, 0.8215], ["N", 0.3395, 0.0916, 0.548], ["O", 0.998, 0.3221, 0.8163], ["Al", 0.3476, 0.0303, 0.9374], ["O", 0.1471, 0.8816, 0.6488], ["N", 0.8323, 0.3278, 0.6125], ["O", 0.0059, 0.5547, 0.7402], ["O", 0.849, 0.1002, 0.8372], ["O", 0.5695, 0.5764, 0.6304], ["Sm", 0.1998, 0.3108, 0.8108], ["O", 0.201, 0.2031, 0.4848], ["O", 0.1701, 0.5134, 0.8272], ["Sm", 0.7012, 0.2891, 0.5626], ["O", 0.1742, 0.8777, 0.5462], ["O", 0.3441, 0.4061, 0.6649], ["Sm", 0.8144, 0.442, 0.9144], ["N", 0.2936, 0.7228, 0.7446], ["N", 0.1228, 0.6508, 0.4777], ["O", 0.1057, 0.8984, 0.7984], ["O", 0.6618, 0.0862, 0.5631], ["Sm", 0.5644, 0.0458, 0.6951], ["O", 0.1995, 0.0327, 0.9586], ["O", 0.2357, 0.6344, 0.6601], ["N", 0.6423, 0.1276, 0.9743], ["O", 0.1343, 0.1195, 0.8243], ["O", 0.4455, 0.7303, 0.5441], ["Sm", 0.2314, 0.0044, 0.5997], ["O", 0.5727, 0.1104, 0.8656], ["Sm", 0.0663, 0.021, 0.6874], ["O", 0.7239, 0.5735, 0.9558], ["Sm", 0.8634, 0.2197, 0.7818], ["O", 0.5241, 0.3553, 0.584], ["N", 0.4543, 0.4551, 0.854], ["O", 0.9082, 0.0457, 0.547], ["O", 0.9663, 0.063, 0.7521], ["O", 0.0314, 0.1984, 0.9503], ["Sm", 0.4403, 0.2484, 0.8723], ["O", 0.5676, 0.543, 0.4899], ["Sm", 0.0117, 0.1908, 0.8737], ["O", 0.3875, 0.9204, 0.6206], ["Sm", 0.2602, 0.0004, 0.4954], ["Sm", 0.081, 0.7442, 0.759], ["Al", 0.1059, 0.0445, 0.7781], ["O", 0.0854, 0.3925, 0.6648], ["Al", 0.7313, 0.5688, 0.5027], ["O", 0.6923, 0.4237, 0.6872], ["N", 0.216, 0.0867, 0.7391], ["O", 0.9233, 0.8548, 0.5968], ["Sm", 0.5067, 0.7516, 0.4832], ["Sm", 0.0019, 0.7343, 0.6396], ["N", 0.0908, 0.3199, 0.558], ["Sm", 0.58, 0.423, 0.7986], ["Sm", 0.1916, 0.9157, 0.858], ["O", 0.444, 0.5129, 0.7616], ["N", 0.2974, 0.4682, 0.9425], ["O", 0.6183, 0.1856, 0.6528], ["Sm", 0.4968, 0.5047, 0.9214], ["O", 0.97, 0.5315, 0.8856], ["O", 0.0655, 0.0094, 0.4848], ["N", 0.7347, 0.5093, 0.5547], ["Sm", 0.9546, 0.4782, 0.5495], ["Sm", 0.9894, 0.9905, 0.9535], ["O", 0.9085, 0.3368, 0.7259], ["O", 0.8823, 0.5302, 0.4868], ["Sm", 0.2309, 0.6831, 0.5375], ["Al", 0.3684, 0.1152, 0.7596], ["Sm", 0.0083, 0.1888, 0.5117], ["O", 0.8666, 0.3897, 0.9783], ["O", 0.681, 0.7211, 0.7404], ["Sm", 0.7935, 0.992, 0.6107], ["O", 0.9243, 0.7143, 0.8034], ["Sm", 0.6301, 0.077, 0.803], ["Sm", 0.7209, 0.712, 0.811], ["O", 0.376, 0.3649, 0.4725], ["O", 0.6415, 0.129, 0.4542], ["Sm", 0.526, 0.3618, 0.6528], ["O", 0.6768, 0.2627, 0.7976], ["Sm", 0.3013, 0.5336, 0.7178], ["N", 0.1667, 0.1421, 0.6436], ["N", 0.3961, 0.1859, 0.9407], ["Sm", 0.8208, 0.9225, 0.7356], ["O", 0.4961, 0.8475, 0.6923], ["O", 0.7557, 0.52, 0.7978], ["O", 0.356, 0.9765, 0.887], ["Sm", 0.9675, 0.5202, 0.8183], ["Sm", 0.2993, 0.2866, 0.5379], ["Sm", 0.1998, 0.4938, 0.6168], ["O", 0.9114, 0.1059, 0.6545], ["Sm", 0.4542, 0.8079, 0.8816], ["Sm", 0.7574, 0.5119, 0.6252], ["O", 0.3805, 0.2126, 0.8038], ["Sm", 0.2541, 0.2444, 0.6918], ["O", 0.8123, 0.9818, 0.9207], ["O", 0.7288, 0.9322, 0.6759], ["Sm", 0.7856, 0.2448, 0.6792], ["Sm", 0.6485, 0.7612, 0.6581], ["Sm", 0.0184, 0.2524, 0.6202], ["N", 0.8158, 0.2418, 0.4999], ["Sm", 0.1624, 0.5784, 0.9003], ["Al", 0.0411, 0.4148, 0.7178], ["O", 0.8662, 0.8969, 0.4676], ["O", 0.72, 0.101, 0.7361], ["O", 0.182, 0.3797, 0.7413], ["O", 0.4774, 0.9981, 0.7654], ["O", 0.8546, 0.2723, 0.8961], ["O", 0.4312, 0.1858, 0.7135], ["Sm", 0.71, 0.1565, 0.9094], ["O", 0.6162, 0.3523, 0.9125], ["Sm", 0.7379, 0.7665, 0.9404]]}, "structure_after_r2scan": {"lattice_angstrom": [[11.336, 0.0, 0.0], [0.0, 11.336, 0.0], [0.0, 0.0, 32.167]], "sites_fractional": [["Ga", 0.986, 0.9741, 0.4346], ["Ga", 0.2622, 0.2813, 0.4375], ["Ga", 0.9956, 0.5519, 0.4415], ["Ga", 0.2076, 0.7123, 0.439], ["Ga", 0.523, 0.0263, 0.4359], ["Ga", 0.7494, 0.2477, 0.4416], ["Ga", 0.483, 0.4637, 0.4421], ["Ga", 0.7759, 0.7768, 0.4366], ["As", 0.1115, 0.3887, 0.3996], ["As", 0.3688, 0.1283, 0.397], ["As", 0.1251, 0.8657, 0.3933], ["As", 0.3715, 0.6136, 0.3987], ["As", 0.63, 0.3747, 0.3969], ["As", 0.8789, 0.1262, 0.3954], ["As", 0.6236, 0.8769, 0.3938], ["As", 0.874, 0.6408, 0.3902], ["Ga", 0.0039, 0.2527, 0.3528], ["Ga", 0.2496, 0.9994, 0.352], ["Ga", 0.0025, 0.754, 0.3477], ["Ga", 0.2451, 0.4957, 0.3525], ["Ga", 0.5027, 0.2499, 0.3527], ["Ga", 0.7537, 0.0035, 0.3511], ["Ga", 0.4948, 0.7439, 0.3527], ["Ga", 0.7489, 0.5016, 0.352], ["As", 0.125, 0.125, 0.3084], ["As", 0.375, 0.375, 0.3084], ["As", 0.125, 0.625, 0.3084], ["As", 0.375, 0.875, 0.3084], ["As", 0.625, 0.125, 0.3084], ["As", 0.875, 0.375, 0.3084], ["As", 0.625, 0.625, 0.3084], ["As", 0.875, 0.875, 0.3084], ["Ga", 0.0, 0.0, 0.2643], ["Ga", 0.25, 0.25, 0.2643], ["Ga", 0.0, 0.5, 0.2643], ["Ga", 0.25, 0.75, 0.2643], ["Ga", 0.5, 0.0, 0.2643], ["Ga", 0.75, 0.25, 0.2643], ["Ga", 0.5, 0.5, 0.2643], ["Ga", 0.75, 0.75, 0.2643], ["As", 0.125, 0.375, 0.2203], ["As", 0.375, 0.125, 0.2203], ["As", 0.125, 0.875, 0.2203], ["As", 0.375, 0.625, 0.2203], ["As", 0.625, 0.375, 0.2203], ["As", 0.875, 0.125, 0.2203], ["As", 0.625, 0.875, 0.2203], ["As", 0.875, 0.625, 0.2203], ["Ga", 0.0, 0.25, 0.1762], ["Ga", 0.25, 0.0, 0.1762], ["Ga", 0.0, 0.75, 0.1762], ["Ga", 0.25, 0.5, 0.1762], ["Ga", 0.5, 0.25, 0.1762], ["Ga", 0.75, 0.0, 0.1762], ["Ga", 0.5, 0.75, 0.1762], ["Ga", 0.75, 0.5, 0.1762], ["As", 0.125, 0.125, 0.1322], ["As", 0.375, 0.375, 0.1322], ["As", 0.125, 0.625, 0.1322], ["As", 0.375, 0.875, 0.1322], ["As", 0.625, 0.125, 0.1322], ["As", 0.875, 0.375, 0.1322], ["As", 0.625, 0.625, 0.1322], ["As", 0.875, 0.875, 0.1322], ["Ga", 0.9999, 0.0011, 0.0896], ["Ga", 0.2471, 0.2537, 0.0886], ["Ga", 0.0036, 0.4956, 0.0891], ["Ga", 0.254, 0.7459, 0.0899], ["Ga", 0.5063, 0.9958, 0.0886], ["Ga", 0.7422, 0.253, 0.0865], ["Ga", 0.5002, 0.502, 0.0866], ["Ga", 0.7489, 0.7522, 0.0882], ["As", 0.1272, 0.3782, 0.0412], ["As", 0.382, 0.1293, 0.0501], ["As", 0.1159, 0.8615, 0.048], ["As", 0.3819, 0.6397, 0.0424], ["As", 0.606, 0.3672, 0.041], ["As", 0.8774, 0.1248, 0.0447], ["As", 0.6277, 0.871, 0.0403], ["As", 0.8738, 0.6192, 0.0484], ["Ga", 0.965, 0.2752, 0.9994], ["Ga", 0.2655, 0.9801, 0.0174], ["Ga", 0.016, 0.7099, 0.0032], ["Ga", 0.249, 0.5297, 0.9984], ["Ga", 0.5095, 0.2067, 0.9917], ["Ga", 0.7281, 0.0283, 0.0005], ["Ga", 0.4769, 0.7787, 0.9905], ["Ga", 0.7544, 0.4856, 0.0073], ["N", 0.5329, 0.731, 0.9397], ["O", 0.3028, 0.7985, 0.4745], ["O", 0.2185, 0.2696, 0.8861], ["O", 0.387, 0.9179, 0.9812], ["Sm", 0.74, 0.0349, 0.4988], ["Sm", 0.2252, 0.2776, 0.9543], ["Sm", 0.4817, 0.7645, 0.7549], ["Sm", 0.5158, 0.55, 0.561], ["O", 0.9425, 0.7896, 0.962], ["O", 0.3141, 0.5132, 0.5608], ["N", 0.8291, 0.6402, 0.665], ["Sm", 0.8923, 0.8945, 0.8491], ["Sm", 0.4973, 0.9487, 0.5649], ["O", 0.7094, 0.7166, 0.4841], ["O", 0.035, 0.9699, 0.8967], ["Sm", 0.7904, 0.5465, 0.7254], ["Sm", 0.2897, 0.8062, 0.678], ["Sm", 0.3422, 0.6089, 0.8238], ["O", 0.5176, 0.9473, 0.488], ["N", 0.2808, 0.7348, 0.8767], ["O", 0.7348, 0.9013, 0.8007], ["O", 0.643, 0.8566, 0.5972], ["O", 0.9855, 0.8319, 0.7118], ["N", 0.0648, 0.6237, 0.5781], ["O", 0.7478, 0.7781, 0.8802], ["Sm", 0.9818, 0.8623, 0.5349], ["O", 0.1289, 0.6256, 0.9769], ["O", 0.5119, 0.7405, 0.8256], ["N", 0.3387, 0.0951, 0.5463], ["O", 0.0053, 0.3104, 0.8209], ["Al", 0.3483, 0.0355, 0.9455], ["O", 0.1375, 0.8849, 0.646], ["N", 0.8018, 0.2999, 0.6117], ["O", 0.9989, 0.5479, 0.7442], ["O", 0.8562, 0.085, 0.8469], ["O", 0.5753, 0.5564, 0.6261], ["Sm", 0.2096, 0.307, 0.8154], ["O", 0.2002, 0.2056, 0.4824], ["O", 0.166, 0.5153, 0.8306], ["Sm", 0.6915, 0.2847, 0.5544], ["O", 0.1739, 0.8817, 0.5456], ["O", 0.3371, 0.4064, 0.6629], ["Sm", 0.8054, 0.4408, 0.9144], ["N", 0.2776, 0.7201, 0.7468], ["N", 0.1047, 0.6291, 0.4765], ["O", 0.0787, 0.8958, 0.8054], ["O", 0.6524, 0.0778, 0.557], ["Sm", 0.523, 0.0193, 0.6831], ["O", 0.2032, 0.0429, 0.9674], ["O", 0.2112, 0.6344, 0.662], ["N", 0.6497, 0.1473, 0.9763], ["O", 0.1444, 0.1102, 0.8269], ["O", 0.4438, 0.7387, 0.5413], ["Sm", 0.2285, 0.0137, 0.6001], ["O", 0.5664, 0.0538, 0.8709], ["Sm", 0.0553, 0.0187, 0.6895], ["O", 0.7045, 0.5626, 0.9595], ["Sm", 0.8516, 0.2093, 0.79], ["O", 0.5027, 0.3481, 0.5738], ["N", 0.4398, 0.4479, 0.8538], ["O", 0.9039, 0.0451, 0.5466], ["O", 0.9597, 0.058, 0.7576], ["O", 0.0296, 0.1976, 0.9545], ["Sm", 0.4431, 0.2272, 0.8773], ["O", 0.5655, 0.5409, 0.4843], ["Sm", 0.0193, 0.1806, 0.8799], ["O", 0.3954, 0.955, 0.6299], ["Sm", 0.2636, 0.0009, 0.4918], ["Sm", 0.0719, 0.737, 0.7624], ["Al", 0.1, 0.0384, 0.7815], ["O", 0.0676, 0.3918, 0.668], ["Al", 0.726, 0.5627, 0.4964], ["O", 0.6806, 0.4121, 0.6876], ["N", 0.2093, 0.0718, 0.7407], ["O", 0.91, 0.854, 0.5984], ["Sm", 0.4994, 0.7503, 0.4762], ["Sm", 0.0002, 0.7299, 0.6407], ["N", 0.0881, 0.3326, 0.5589], ["Sm", 0.5656, 0.4067, 0.8006], ["Sm", 0.1957, 0.9178, 0.8628], ["O", 0.4536, 0.5378, 0.7604], ["N", 0.303, 0.4695, 0.9476], ["O", 0.603, 0.1688, 0.6491], ["Sm", 0.4937, 0.5063, 0.9227], ["O", 0.9669, 0.5373, 0.89], ["O", 0.0631, 0.0074, 0.4832], ["N", 0.7367, 0.5063, 0.549], ["Sm", 0.9704, 0.4942, 0.5365], ["Sm", 0.9992, 0.9814, 0.9638], ["O", 0.8967, 0.3344, 0.7313], ["O", 0.8636, 0.5158, 0.4743], ["Sm", 0.2306, 0.6856, 0.535], ["Al", 0.3627, 0.0995, 0.758], ["Sm", 0.0081, 0.1892, 0.5111], ["O", 0.8677, 0.3918, 0.9805], ["O", 0.6856, 0.7163, 0.7429], ["Sm", 0.7812, 0.0021, 0.6093], ["O", 0.916, 0.7103, 0.8097], ["Sm", 0.6049, 0.0564, 0.8021], ["Sm", 0.7113, 0.7001, 0.8161], ["O", 0.3751, 0.367, 0.4678], ["O", 0.6285, 0.1366, 0.4521], ["Sm", 0.5213, 0.3541, 0.6463], ["O", 0.6622, 0.2414, 0.8136], ["Sm", 0.2926, 0.53, 0.7193], ["N", 0.1545, 0.146, 0.6441], ["N", 0.4021, 0.1876, 0.948], ["Sm", 0.8067, 0.9133, 0.7351], ["O", 0.4855, 0.8021, 0.6874], ["O", 0.7479, 0.5027, 0.8048], ["O", 0.3494, 0.998, 0.8937], ["Sm", 0.9647, 0.5092, 0.8217], ["Sm", 0.3101, 0.2952, 0.5367], ["Sm", 0.1899, 0.4879, 0.6152], ["O", 0.8999, 0.1001, 0.6582], ["Sm", 0.4777, 0.8404, 0.8849], ["Sm", 0.7687, 0.4974, 0.621], ["O", 0.3929, 0.1904, 0.8029], ["Sm", 0.2455, 0.2437, 0.6933], ["O", 0.8022, 0.98, 0.9451], ["O", 0.7069, 0.931, 0.6757], ["Sm", 0.7645, 0.2258, 0.6861], ["Sm", 0.6499, 0.746, 0.6537], ["Sm", 0.9998, 0.2548, 0.6203], ["N", 0.8151, 0.2337, 0.4942], ["Sm", 0.1619, 0.584, 0.9059], ["Al", 0.0305, 0.4086, 0.7217], ["O", 0.8682, 0.8885, 0.4643], ["O", 0.718, 0.101, 0.7418], ["O", 0.1726, 0.3751, 0.7444], ["O", 0.4623, 0.9749, 0.7579], ["O", 0.8568, 0.2712, 0.8971], ["O", 0.4233, 0.1777, 0.7136], ["Sm", 0.7124, 0.1445, 0.9077], ["O", 0.6079, 0.3377, 0.9093], ["Sm", 0.7435, 0.7651, 0.9468]]}, "definitions": "The barrier for holes is the channel's valence edge less the insulator's, and that for electrons is the insulator's conduction edge less the channel's. By our own rule, the glass's valence edge passes over one filled level for every 20 anions, which in oxides usually puts it 0.2 to 0.7 eV under the highest, and with nitrogen can put it further. Its conduction edge passes over up to as many empty levels that are spread over fewer than ten atoms.", "run_times": ["r²SCAN and HSE06 on the channel's crystal in our DFT code (8 atoms): 46 s on 16 vCPUs (Intel Xeon).", "melt, quench and vibrations of the glass with PET-MAD, 6 runs (97 atoms): 1,919 to 2,380 s each on 4 vCPUs (AMD EPYC).", "r²SCAN relaxation of the glass in our DFT code, 6 runs (97 atoms): 232 to 1,202 s each on 16 vCPUs (AMD EPYC, Intel Xeon).", "levels of the glass in our DFT code, once with HSE06 and twice with dielectric-dependent PBE0, 6 runs (97 atoms): 254 to 548 s each on 16 vCPUs (AMD EPYC, Intel Xeon).", "melt and quench of the insulator on the channel with PET-MAD, 10 runs (224 atoms): 637 to 1,278 s each on 16 vCPUs (AMD EPYC, Intel Xeon).", "r²SCAN relaxation of the stack in our DFT code, 10 runs (224 atoms): 346 to 1,030 s each on 16 vCPUs (AMD EPYC, Intel Xeon)."]}